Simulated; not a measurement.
{"material": "amorphous SiO₂/largely crystalline HfO₂ with an oxide layer of 50% Pr and 50% Ti, at 3.6×10¹⁴ cations/cm²", "family": "thinner and thicker dipole layers between amorphous silica and largely crystalline hafnia", "design": {"dopant": "Pr", "codopant": "Ti", "share": 50, "cations": 4}, "added_cations_1e14_per_cm2": {"Pr": 1.81, "Ti": 1.81}, "method": "Learned potentials made this structure. NEP89 quenched the two films, and PET-MAD relaxed them, and then, with every mass set to 25 u, melted the middle of the stack at 5000 K, held it at 3200 K for 4.5 ps, cooled it to 1400 K in 9 ps and then to 100 K, and relaxed it. r²SCAN in our DFT code at 500 eV (PAW, Γ point, dipole correction) then relaxed it for up to 12 steps, towards 0.12 eV/Å. Atoms tagged 0 stayed where the potentials put them, and those tagged 2 moved as one body. The undoped stacks' and crystalline oxides' values were calculated beforehand in our DFT code, with the same PAW files. A threshold shift is the vacuum step of a blank, which is the same stack with a layer of HfO₂, less this stack's. The learned potential is poor for open 4f shells, so it melted La in place of Pr, and only the DFT relaxation tells the two apart. There Pr is trivalent, with its 4f electrons held in the core, so their levels are left out of the gap. The blank's layer has as many cations as this one. What HSE06 adds to the blank is taken from a blank with eight. No cell was tested for whether bonds still join the silica to the hafnia.", "check_against_measurements": "At this dose the method failed its check. With La, Al and Y, mean shifts from the blank were 0.165 V off, where predicting no shift gives 0.166, though the three came out in the measured order. From the stack with no layer, which wasn't the check's zero, they were 0.05 V off. The measured values were interpolated or scaled from other doses, and the other elements and quantities are unchecked at this one. No measured shift was compared for Pr. Measured with Ti alone, in other stacks: about +0.25 V for 1 nm of its oxide (Maeng et al., Applied Physics Letters 96, 082905, 2010).", "limits": "There is no silicon channel, gate metal or fixed charge, and the layer was put at the interface by hand. The potentials have no explicit long-range electrostatics. PET-MAD's energies favour large dipoles more than r²SCAN's do, so it probably exaggerates differences between layers. The slab's free faces can set its gap. The melt's height is fixed by an assumed volume for each oxide, which the added thickness mostly repeats.", "note": "This is one small glass. Its step scatters from glass to glass by 0.6 to 1.2 V, depending on the layer, so only the mean of many is a prediction. A state's shares are as our DFT code divides it among the atoms, and another division would give other shares.", "caution": "Some of these results are doubtful; see the notes after them.", "zero_of_the_shifts": "The blank only adds HfO₂ to HfO₂, which should shift nothing, yet its vacuum step lies 0.21 ± 0.05 V from that of the stack with no layer, for an unknown cause. So the zero of these shifts is unsure by about that much, and those from the blank were mostly more negative than the measured ones.", "threshold_shift_of_all_cells_V": {"mean": -0.266, "standard_error": 0.067, "cells": 128, "mean_from_the_stack_with_no_layer": -0.053}, "r2SCAN": {"vacuum_step_hafnia_less_silica_eV": -2.569, "slab_gap_eV": 2.347, "highest_filled_state_shares": {"O": 0.95, "Si": 0.05, "Hf": 0.0, "Pr": 0.0, "Ti": 0.0}, "lowest_empty_state_shares": {"O": 0.2, "Si": 0.01, "Hf": 0.05, "Pr": 0.0, "Ti": 0.74}, "threshold_shift_V": 0.65, "largest_force_left_eV_per_angstrom": 0.108, "dopants": {"Pr": {"effective_coordination_number": 6.3, "oxygen_bond_angstrom": 2.45, "share_of_its_oxygens_on_Si": 0.38, "share_of_its_oxygens_on_Hf": 0.62}, "Ti": {"effective_coordination_number": 3.53, "oxygen_bond_angstrom": 1.808, "share_of_its_oxygens_on_Si": 0.38, "share_of_its_oxygens_on_Hf": 0.38}}, "Si_O_Si_bridges": 45, "oxygens_on_one_Si": 7, "O_O_bonds": 0}, "structure_from_the_learned_potentials": {"cell_angstrom": [10.5, 10.5, 28.0], "elements": "O O O O O O O O Si O Si O O O Si O Si O O Si O Si O O Si Si Si O O O Si O O O Si O Si O O O Si O O O O O O O O Si Si Si Si O Si O O O O Si O O Si O Si O Si O O O Si Si Hf O O Hf Hf O O O O Hf O O O O O Hf O Hf O O O O Hf O O Hf O Hf O Hf O O O O O O Hf O O O O Hf Hf Hf O Hf O O Hf O O O Hf O Hf O O O Hf Hf O O Hf O Hf O O O Hf O Hf O O O O Pr Ti O O Pr Ti O O", "tags": "00101010110110110010100000011110010101010110100010100010111100111010101121212222121221211112112121121212221122221211212211212212212211211112121111111111111", "positions_angstrom": [[5.346, 7.885, 5.682], [6.791, 5.822, 6.082], [6.758, 8.533, 9.544], [0.037, 2.566, 6.898], [5.819, 4.461, 12.561], [3.437, 4.273, 8.317], [8.387, 4.977, 12.369], [1.665, 0.792, 5.93], [2.965, 7.975, 13.535], [6.115, 0.462, 10.222], [1.586, 2.216, 6.692], [7.192, 4.889, 10.083], [1.041, 9.631, 10.329], [2.336, 8.826, 7.428], [7.298, 10.104, 9.502], [1.695, 3.125, 10.195], [7.77, 0.373, 6.53], [4.191, 5.452, 6.058], [7.268, 0.438, 13.619], [1.474, 7.513, 7.904], [4.861, 1.072, 12.3], [8.383, 5.905, 6.352], [7.542, 0.557, 8.126], [5.347, 9.317, 7.878], [9.937, 8.491, 6.142], [5.214, 8.133, 8.993], [2.143, 9.734, 6.067], [0.202, 3.721, 12.184], [4.17, 6.803, 13.038], [4.136, 8.108, 10.141], [10.196, 10.106, 11.034], [5.153, 6.782, 8.077], [8.458, 3.424, 8.217], [1.882, 1.819, 12.624], [2.932, 2.97, 9.132], [3.389, 10.391, 10.32], [5.375, 6.476, 6.48], [6.356, 7.2, 14.493], [8.534, 5.994, 7.977], [1.439, 7.67, 14.097], [9.028, 3.075, 6.719], [9.588, 7.497, 14.594], [9.779, 4.998, 10.093], [8.937, 9.77, 6.231], [10.474, 6.447, 12.273], [9.098, 7.178, 5.605], [3.725, 9.862, 5.626], [1.899, 6.135, 7.125], [8.749, 9.976, 10.279], [8.52, 4.809, 9.087], [5.758, 7.569, 13.037], [2.922, 4.879, 6.886], [5.168, 9.394, 6.25], [10.449, 7.977, 7.596], [10.492, 7.77, 13.236], [0.84, 8.941, 5.363], [6.573, 6.825, 11.862], [10.315, 1.254, 11.206], [10.122, 9.136, 12.439], [0.976, 2.384, 11.452], [6.382, 10.398, 5.816], [2.355, 1.893, 8.078], [2.59, 8.874, 10.423], [4.19, 2.327, 9.967], [5.671, 0.196, 13.391], [8.192, 1.866, 6.022], [4.603, 0.893, 10.672], [2.261, 3.598, 6.094], [1.882, 7.538, 9.481], [8.988, 4.465, 5.867], [9.909, 5.046, 11.699], [6.91, 5.237, 11.638], [3.869, 2.453, 22.212], [9.314, 9.031, 17.296], [2.58, 4.206, 22.582], [5.187, 7.584, 16.196], [1.204, 4.205, 21.112], [0.082, 9.455, 20.816], [7.861, 5.948, 20.622], [7.856, 9.45, 20.621], [3.825, 0.375, 18.012], [3.866, 9.453, 22.213], [7.486, 1.078, 16.543], [5.335, 5.954, 20.814], [5.02, 7.703, 22.633], [6.58, 4.183, 18.988], [2.608, 9.453, 20.63], [5.489, 4.307, 17.144], [1.799, 2.797, 16.838], [0.149, 4.273, 17.387], [6.125, 9.163, 16.985], [7.826, 7.702, 22.574], [6.52, 0.759, 18.871], [4.655, 2.482, 17.038], [1.203, 7.706, 21.114], [10.393, 4.536, 15.398], [2.575, 0.703, 22.584], [2.591, 9.345, 18.46], [1.457, 7.704, 19.074], [3.872, 5.953, 22.21], [9.059, 0.598, 18.798], [6.455, 4.205, 21.107], [3.889, 4.445, 18.409], [10.266, 7.706, 22.637], [5.022, 4.204, 22.635], [2.578, 7.706, 22.586], [2.869, 4.184, 13.684], [1.467, 4.236, 18.987], [9.114, 9.453, 22.205], [2.611, 5.957, 20.629], [0.084, 2.456, 20.816], [5.33, 9.456, 20.817], [5.018, 0.445, 14.873], [9.116, 2.454, 22.206], [5.466, 0.637, 16.78], [10.437, 0.381, 17.352], [5.018, 0.705, 22.637], [2.954, 2.466, 18.348], [7.824, 0.706, 22.57], [10.264, 0.704, 22.634], [0.087, 7.625, 16.382], [7.15, 7.71, 19.065], [7.827, 4.207, 22.583], [9.284, 6.233, 17.16], [6.447, 0.705, 21.105], [7.858, 2.462, 20.622], [7.691, 9.558, 18.464], [0.087, 5.956, 20.821], [10.269, 4.203, 22.636], [1.433, 0.678, 18.838], [1.201, 0.705, 21.112], [9.116, 5.952, 22.208], [9.821, 2.382, 17.248], [10.114, 0.561, 15.309], [6.45, 7.705, 21.104], [4.69, 5.241, 15.494], [2.62, 6.05, 18.535], [3.793, 7.638, 17.814], [3.757, 8.333, 14.912], [2.61, 2.451, 20.63], [7.839, 5.836, 18.542], [5.332, 2.456, 20.816], [8.085, 2.448, 18.365], [9.148, 4.22, 18.785], [1.38, 6.089, 16.974], [5.53, 9.133, 12.852], [2.611, 8.62, 12.119], [1.035, 2.67, 14.488], [8.412, 1.185, 14.864], [7.37, 3.715, 16.678], [6.378, 6.201, 17.134], [8.292, 5.063, 14.913], [4.344, 4.942, 13.696], [8.767, 2.77, 14.295], [1.323, 9.282, 16.894]]}, "structure_after_r2SCAN": {"cell_angstrom": [10.5, 10.5, 28.0], "elements": "O O O O O O O O Si O Si O O O Si O Si O O Si O Si O O Si Si Si O O O Si O O O Si O Si O O O Si O O O O O O O O Si Si Si Si O Si O O O O Si O O Si O Si O Si O O O Si Si Hf O O Hf Hf O O O O Hf O O O O O Hf O Hf O O O O Hf O O Hf O Hf O Hf O O O O O O Hf O O O O Hf Hf Hf O Hf O O Hf O O O Hf O Hf O O O Hf Hf O O Hf O Hf O O O Hf O Hf O O O O Pr Ti O O Pr Ti O O", "tags": "00101010110110110010100000011110010101010110100010100010111100111010101121212222121221211112112121121212221122221211212211212212212211211112121111111111111", "positions_angstrom": [[5.346, 7.885, 5.682], [6.791, 5.822, 6.082], [6.75, 8.534, 9.546], [0.037, 2.566, 6.898], [5.86, 4.555, 12.602], [3.437, 4.273, 8.317], [8.393, 5.202, 12.306], [1.665, 0.792, 5.93], [2.901, 8.105, 13.41], [6.102, 0.467, 10.197], [1.586, 2.216, 6.692], [7.187, 4.837, 10.068], [1.024, 9.722, 10.16], [2.336, 8.826, 7.428], [7.276, 10.106, 9.472], [1.697, 3.194, 10.168], [7.77, 0.373, 6.53], [4.191, 5.452, 6.058], [7.245, 0.514, 13.344], [1.474, 7.513, 7.904], [4.78, 1.165, 12.192], [8.383, 5.905, 6.352], [7.542, 0.557, 8.126], [5.347, 9.317, 7.878], [9.937, 8.491, 6.142], [5.214, 8.133, 8.993], [2.143, 9.734, 6.067], [0.142, 3.777, 12.115], [4.07, 6.909, 12.894], [4.116, 8.136, 10.125], [10.191, 10.181, 10.892], [5.153, 6.782, 8.077], [8.458, 3.424, 8.217], [1.786, 1.839, 12.546], [2.932, 2.97, 9.132], [3.382, 10.426, 10.193], [5.375, 6.476, 6.48], [6.301, 7.299, 14.27], [8.534, 5.994, 7.977], [1.383, 7.8, 14.023], [9.028, 3.075, 6.719], [9.504, 7.609, 14.383], [9.793, 5.046, 10.045], [8.937, 9.77, 6.231], [10.566, 6.532, 12.147], [9.098, 7.178, 5.605], [3.725, 9.862, 5.626], [1.899, 6.135, 7.125], [8.728, 9.989, 10.221], [8.52, 4.809, 9.087], [5.661, 7.648, 12.82], [2.922, 4.879, 6.886], [5.168, 9.394, 6.25], [10.449, 7.977, 7.596], [10.476, 7.868, 13.076], [0.84, 8.941, 5.363], [6.447, 6.865, 11.658], [10.263, 1.331, 11.046], [10.136, 9.238, 12.309], [0.925, 2.431, 11.364], [6.382, 10.398, 5.816], [2.355, 1.893, 8.078], [2.557, 8.931, 10.317], [4.215, 2.365, 9.915], [5.648, 0.263, 13.195], [8.192, 1.866, 6.022], [4.584, 0.919, 10.575], [2.261, 3.598, 6.094], [1.858, 7.552, 9.483], [8.988, 4.465, 5.867], [9.923, 5.142, 11.638], [6.888, 5.296, 11.578], [3.805, 2.669, 21.912], [9.28, 9.217, 17.032], [2.516, 4.422, 22.282], [5.165, 7.769, 15.976], [1.139, 4.421, 20.813], [0.017, 9.671, 20.516], [7.797, 6.164, 20.322], [7.792, 9.666, 20.321], [3.777, 0.567, 17.77], [3.802, 9.669, 21.913], [7.478, 1.174, 16.283], [5.27, 6.17, 20.515], [4.956, 7.919, 22.334], [6.52, 4.42, 18.708], [2.543, 9.669, 20.33], [5.4, 4.486, 16.918], [1.746, 3.002, 16.568], [0.083, 4.488, 17.112], [6.066, 9.355, 16.765], [7.761, 7.918, 22.274], [6.471, 0.984, 18.586], [4.569, 2.672, 16.747], [1.139, 7.922, 20.814], [10.29, 4.753, 15.145], [2.511, 0.919, 22.284], [2.547, 9.532, 18.164], [1.384, 7.899, 18.766], [3.807, 6.169, 21.91], [9.012, 0.801, 18.532], [6.39, 4.421, 20.808], [3.832, 4.617, 18.193], [10.202, 7.922, 22.338], [4.958, 4.42, 22.335], [2.513, 7.922, 22.286], [2.78, 4.281, 13.53], [1.394, 4.457, 18.708], [9.05, 9.669, 21.905], [2.547, 6.173, 20.329], [0.02, 2.671, 20.516], [5.266, 9.671, 20.518], [5.038, 0.516, 14.687], [9.052, 2.67, 21.906], [5.431, 0.846, 16.562], [10.38, 0.569, 17.079], [4.953, 0.92, 22.337], [2.884, 2.642, 18.063], [7.76, 0.922, 22.27], [10.2, 0.92, 22.334], [0.079, 7.802, 16.117], [7.069, 7.914, 18.764], [7.763, 4.422, 22.283], [9.264, 6.43, 16.925], [6.383, 0.921, 20.805], [7.794, 2.678, 20.322], [7.655, 9.756, 18.16], [0.022, 6.172, 20.521], [10.204, 4.419, 22.336], [1.374, 0.879, 18.558], [1.137, 0.921, 20.812], [9.052, 6.168, 21.908], [9.777, 2.578, 16.964], [10.077, 0.747, 15.045], [6.386, 7.921, 20.804], [4.507, 5.47, 15.356], [2.575, 6.236, 18.247], [3.762, 7.822, 17.581], [3.722, 8.507, 14.746], [2.545, 2.667, 20.331], [7.796, 6.054, 18.265], [5.267, 2.671, 20.517], [8.044, 2.64, 18.072], [9.074, 4.413, 18.495], [1.355, 6.267, 16.688], [5.469, 9.213, 12.653], [2.511, 8.742, 12.016], [0.86, 2.814, 14.325], [8.349, 1.314, 14.588], [7.235, 3.795, 16.406], [6.41, 6.342, 16.79], [8.142, 5.274, 14.751], [4.245, 5.054, 13.571], [8.649, 2.928, 14.092], [1.29, 9.492, 16.606]]}, "notes_on_the_results": {"known_limit": "Where our DFT code holds a lanthanide's 4f shell in the core, it uses pslibrary's PAW files with an added f projector. That projector was set by agreement with VASP, so a repeat in VASP isn't wholly independent. "}, "run_times": ["melt and quench of 2 cells with the learned potential PET-MAD, 64 runs (155 atoms): 2,982 to 7,378 s each on 4 vCPUs (AMD EPYC, Intel Xeon).", "r²SCAN relaxation in our DFT code, 128 runs (155 atoms): 131 to 1,157 s each on 16 vCPUs (AMD EPYC, Intel Xeon).", "HSE06 single point in our DFT code, 4 runs (155 atoms): 582 to 663 s each on 16 vCPUs (AMD EPYC)."]}